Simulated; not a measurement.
{"formula": "Ba2La3Si3O12F", "space_group": "P6_3/m", "property": "surface energy and band edges", "of": {"face": "(1 1 -2 1)", "termination": "half a plane of Ba2La4, with O at 0.36 Å beneath it as cut"}, "method": {"name": "r²SCAN on a slab", "program": "dft"}, "notes": ["The cut leaves half of one plane on each side, and a face that ends in a whole plane can have very different values.", "The cut breaks 9.1 Ba–O (2.67 to 3.04 Å), 9.1 La–O (2.37 to 2.56 Å) and 2.6 La–F (2.52 Å) bonds per nm², for the two new faces together.", "The slab is bare and stoichiometric. A learned potential (PET-OMat) chose its cut and starting positions, from which r²SCAN relaxed it, with its middle held.", "The remaining notes are on the crystal's structure and ground state.", "The gap in r²SCAN is typically 20 to 30% too narrow, by our tests."], "caution": "Some of these results are doubtful; see the notes after them.", "structure": {"cell": {"a": 9.937, "c": 7.395}, "sites": [["Ba", "4f", "1/3", "2/3", 0.0029], ["La", "6h", 0.2566, 0.0071, 0.25], ["Si", "6h", 0.0193, 0.638, 0.25], ["O", "6h", 0.0906, 0.5211, 0.25], ["O", "6h", 0.457, 0.2882, 0.25], ["O", "12i", 0.0866, 0.7555, 0.0752], ["F", "2a", 0, 0, 0.25]], "relaxed_in": "r²SCAN", "starting_structure": "a calculated one from the Open Quantum Materials Database", "slab": {"atoms": 126, "thickness_A": 12.4, "surface_cell": {"a": 12.39, "b": 12.39, "gamma": 88.0}}}, "values": {"surface_energy_J_per_m2": null, "ionisation_energy_eV": null, "electron_affinity_eV": null}, "ground_state": {"method": "r²SCAN", "program": "dft", "energy_above_hull_meV_per_atom": 0, "magnetic_order": "none"}, "notes_on_the_results": {"notes": ["More than 3.5 Å below the face, neighbouring atoms move 0.7 Å against each other as the slab relaxes, so it may no longer be a piece of this crystal. So its figures are unreliable, and none is given as a value."], "on_the_method": {"known_error": "None applies, since it gives no value."}}, "run_times": {"this_property": ["The learned potential PET-OMat, first guess at the structure, which DFT may not use (42 atoms): 12 s on 4 vCPUs (AMD EPYC).", "The learned potential PET-OMat, screening and relaxations of candidate slabs, 4 runs: from 4.0 min (at most 128 atoms, 1 face) to 21 min (at most 200 atoms, 6 faces) on 16 vCPUs, summing to 39 min.", "r²SCAN relaxation in a fixed cell, 7 runs (4 k-points, cell with vacuum): from 37 s (84 atoms, 8 steps) to 2.3 min (210 atoms, 7 steps) on 16 vCPUs (AMD EPYC), summing to 9.8 min.", "r²SCAN single point, 10 runs (cell with vacuum): from 13 s (84 atoms, 4 k-points) to 79 s (210 atoms, 4 k-points) on 16 vCPUs (AMD EPYC), summing to 6.3 min.", "r²SCAN single point, 3 runs (42 atoms): from 18 s (24 k-points) to 37 s (30 k-points) on 4 vCPUs (AMD EPYC), summing to 79 s.", "r²SCAN single point with band energies, 3 runs (cell with vacuum): from 84 s (126 atoms, 9 k-points, bands at 6 k-points) to 6.0 min (210 atoms, 4 k-points, bands at 14 k-points) on 16 vCPUs (AMD EPYC), summing to 9.3 min.", "r²SCAN single point with band energies, 2 runs (42 atoms, bands at 1 k-point): 12 s (12 k-points) and 15 s (3×3×3 k-mesh) on 4 vCPUs (AMD EPYC).", "HSE06 single point (42 atoms, 12 k-points): 21 s on 16 vCPUs (AMD EPYC).", "HSE06 single point, 3 runs (cell with vacuum): from 79 s (84 atoms, 4 k-points) to 94 s (126 atoms, 1 k-point) on 16 vCPUs (AMD EPYC), summing to 4.3 min.", "Together these used 18 vCPU-hours.", "These runs were for 4 cuts of its faces together."]}}